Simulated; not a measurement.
{"formula": "Rb2NpPuO6", "space_group": "Fm-3m", "property": "relaxed structure and formation energy", "method": {"name": "r²SCAN", "program": "dft", "known_error": "On compounds of Pa to Cm in our tests, with or without rVV10, it missed over 50 measured formation enthalpies by 0.07 to 0.08 eV per atom and 147 volumes by 2.2% on average."}, "notes": ["A learned potential took the relaxation's first steps, and DFT finished it. No distortion of lower symmetry was looked for, except any that an order of spins or orbitals brings, so the crystal may be unstable against one.", "The values with spin–orbit coupling rest on a further run, with no atom moved and the spins started along c. All the others leave it out. With Pa to Cm we haven't tested the coupling's effect on the formation energy against measurement, and it can differ much between functionals and between programs.", "The hull is built from a list of measured and predicted phases of these elements, in the same method. Most of those were relaxed by a learned potential and then loosely by DFT, which in a few left the potential's cell as it was.", "In our tests the cohesive energies of Th to Cm missed by up to 1 eV per atom.", "The density takes Pu's mass number as 244.", "The formation energy is relative to bcc Rb, α-Np, distorted δ-Pu (not its usual form, antiferromagnetic in r²SCAN, unlike the real metal) and O₂ molecules.", "Our list of phases has no other structure of this formula, so none was compared.", "A partly filled 5f shell has several states in r²SCAN, and a calculation can end in one that is up to 0.1 eV per atom above the lowest, with another gap and another ranking of the magnetic orders.", "The moments on neptunium and plutonium are the spins alone, without the orbital moment, which opposes the spin and is usually as large or larger. The real moments on neptunium and plutonium, and their order, may be quite different, or they may vanish.", "Neptunium and plutonium have no stable isotopes, so this crystal is radioactive.", "With spin–orbit coupling a gap in r²SCAN is usually too narrow, so it needn't be nearer the real one than the gap without.", "r²SCAN can choose the wrong magnetic order, or give one to a crystal that really has none."], "caution": "Some of these results are doubtful; see the notes after them.", "values": {"formation_energy_eV_per_atom": -2.911, "energy_above_hull_meV_per_atom": 58, "cohesive_energy_eV_per_atom": 5.53, "band_gap_eV": 1.09, "gap_is_direct": false, "least_direct_gap_eV": 1.17, "density_g_per_cm3": 7.73, "volume_Å3_per_atom": 16.07, "magnetic_order": "antiferromagnetic", "kind_of_order_is_decided_in_this_method": true, "net_moment_μB_per_formula_unit": 0.0, "formation_energy_with_spin_orbit_eV_per_atom": -2.956, "band_gap_with_spin_orbit_eV": 0.89, "dimensions_of_bonding": 3, "is_polar": false, "nearest_neighbours_Å": {"Np–O": 2.08, "Pu–O": 2.23, "Rb–O": 3.05}, "neighbours": {"Rb": "12 O at 3.05 Å [RbO₁₂ cuboctahedron]", "Np": "6 O at 2.08 Å [NpO₆ octahedron]", "Pu": "6 O at 2.23 Å [PuO₆ octahedron]", "O": "1 Np at 2.08 Å, 1 Pu at 2.23 Å and 4 Rb at 3.05 Å"}, "shortest_distances_of_other_pairs_Å": {"Rb–Np": 3.74, "Rb–Pu": 3.74}, "lowest_mixture_of_other_formulas": [{"formula": "Rb2NpO4", "space_group": "I4/mmm", "share_of_atoms": 0.7, "formation_energy_eV_per_atom": -2.708, "structure_is_from": "the Materials Project"}, {"formula": "PuO2", "space_group": "Fm-3m", "share_of_atoms": 0.3, "formation_energy_eV_per_atom": -3.581, "structure_is_from": "the Materials Project"}], "energy_above_that_mixture_meV_per_atom": 58}, "structure": {"cell": {"a": 8.629}, "sites": [["Rb", "8c", 0.25, 0.25, 0.25], ["Np", "4a", 0, 0, 0], ["Pu", "4b", 0.5, 0.5, 0.5], ["O", "24e", 0.2411, 0, 0]], "relaxed_in": "r²SCAN", "before_relaxation": {"source": "a calculated one from the Alexandria database", "space_group": "Fm-3m", "cell": {"a": 8.655}, "sites": [["Rb", "8c", 0.25, 0.25, 0.25], ["Np", "4a", 0, 0, 0], ["Pu", "4b", 0.5, 0.5, 0.5], ["O", "24e", 0.2445, 0, 0]]}}, "notes_on_the_results": {"notes": ["Through its 6 O, Np shares corners with 6 Pu. Through its 6 O, Pu shares corners with 6 Np. That count leaves out Rb.", "The starting structure's symmetry leaves electrons in a partly filled degenerate level, so strains that split it were tried too, and led to this state.", "Spin–orbit coupling, which the search of orders leaves out, splits an f shell's levels by itself, so the real crystal may gain nothing by distorting.", "A distortion to a lower symmetry strains the crystal by up to 0.4% and shifts atoms by up to 0.02 Å, which is averaged out in the structure that is given.", "Its gap is called direct or indirect in the zone of the magnetic cell, which is twice as large as the crystal's primitive cell and folds its bands. r²SCAN puts the filled 5f levels of neptunium and plutonium too high and the empty ones too low, so the real gap may be much wider than r²SCAN's, as it was by 1.5 to 2 eV in our tests of three dioxides.", "Spin–orbit coupling changes the gap by at most a third, and on average narrows the direct gaps by under a third of the least one, so the bands are taken not to be inverted by it."]}, "run_times": {"relaxation_and_ground_state": ["The learned potential PET-OMat, first guess at the structure, which DFT may not use (10 atoms): 6 s on 4 vCPUs (AMD EPYC).", "r²SCAN single point, 23 runs (spin-polarised): from 16 s (10 atoms, 5×5×5 k-mesh, light settings) to 2.4 min (20 atoms, 108 k-points) on 4 vCPUs (Intel Xeon), summing to 18 min.", "r²SCAN single point, 28 runs (spin-polarised): from 13 s (10 atoms, 5×5×5 k-mesh, light settings) to 5.0 min (20 atoms, 108 k-points, light settings) on 16 vCPUs, summing to 43 min.", "r²SCAN relaxation, 8 runs (spin-polarised): from 33 s (10 atoms, 6×6×6 k-mesh, 5 steps) to 3.6 min (20 atoms, 36 k-points, 12 steps) on 16 vCPUs (Intel Xeon), summing to 13 min.", "r²SCAN relaxation (10 atoms, 5×5×5 k-mesh, spin-polarised, 5 steps): 38 s on 4 vCPUs (Intel Xeon).", "r²SCAN single point with band energies, 3 runs (20 atoms, spin-polarised): from 38 s (24 k-points, bands at 14 k-points) to 1.9 min (108 k-points, bands at 92 k-points) on 16 vCPUs (Intel Xeon), summing to 4.4 min.", "r²SCAN+SOC single point with band energies, 2 runs (20 atoms, 24 k-points): 3.0 min (bands at 14 k-points) and 26 min (with a search for the band edges over many further k-points) on 16 vCPUs (Intel Xeon).", "Together these used 25 vCPU-hours."]}}